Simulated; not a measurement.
{"step": "Ni(tmeda)Cl2* + Al(CH3)2Cl* → Ni(tmeda)Cl* + Al(CH3)2Cl2*", "abbreviations": {"tmeda": "tetramethylethylenediamine, C6H16N2"}, "face": "NiAl(100)", "about": "Part of a network of reactions for the thermal atomic layer deposition of NiAl on itself. The slab was cut from the crystal at rev-vdW-DF2's lattice (a = 2.881 Å), and is 8.6 Å thick, with its lowest 57% of atoms held and Al outermost. In rev-vdW-DF2 its surface energy is 26% above that of the lowest face that was tried, (110), at chemical potentials midway between those of the film's equilibria with its two neighbouring solids. In rev-vdW-DF2's tests of this slab with Cl, CO and an adatom, a finer k-mesh than the energies' moved an energy of adsorption by up to 0.02 eV (1.4%), a wider cell (where the site was the same) by 0.007 eV (0.4%), and more held layers by 0.03 eV (1.9%), where the percentages are of those energies' mean size.", "method": "Plane-wave PAW DFT in our DFT code. rev-vdW-DF2 made the structures and vibrations, from starts that learned potentials proposed, and r²SCAN+rVV10, optB88-vdW and RPBE are single points on those structures. optB88-vdW is close kin to rev-vdW-DF2, so their agreement shows little, and RPBE has no dispersion, so it binds large fragments too weakly. A star marks what is adsorbed. Each fragment is alone in its cell on a clean face, where a film that grows is crowded and rough. Energies are electronic, with no zero-point energy unless they say so. The slab is Al72Ni54, with its lowest 72 atoms held, in a cell of 1.49 nm² by 30 Å, with a dipole correction. Its k-mesh is 2×2 shifted for structures and 3×3 shifted for energies, which are extrapolated from a Gaussian smearing of 0.2 eV. Each energy had a search for lower electronic states. rev-vdW-DF2's also tested for a magnet, and the other methods have spin only where it found one. Wavenumbers are with the slab held still, so by the reduced mass the stretch of a bond to one of its atoms is too low, by up to about half where that atom is much the lighter. Reactants and products are each at their lowest found, and apart, from runs that aren't among those timed here. For a metal complex that any cycle doses, a whole silane, H2, O2, O3 and N2O, that is only among the forms in which it lands from the gas. Atoms count as bonded within 1.22 times the sum of their covalent radii plus 0.1 Å, and hollows of different stacking aren't told apart.", "search": "The learned potential PET-MAD began 36 scans and 80 guesses with the bonds half made, and refined the lowest. Another learned potential climbed from 32 copies of the lowest tops. A second search began from a low pose of Ni(tmeda)Cl2* that DFT had relaxed. DFT tried 6 of the lowest paths, and a lower one may exist. Moves between sites and conformers are taken to be faster than the step. One calculator jumped between all these structures, which is the likely cause of any warning on its trajectory's energy.", "known_errors": ["Against 15 barriers of small molecules on Ru, Rh, Ir and NiAl, derived from measurements (three are those of functionals that match molecular beams, one of them RPBE), the mean absolute error was 0.41 eV (46% of the mean size) in rev-vdW-DF2, 0.50 (55%) in r²SCAN+rVV10, 0.35 (39%) in optB88-vdW and 0.16 (18%) in RPBE. On average rev-vdW-DF2 put the 7 from the gas 0.56 eV (77%) too low, the 5 splittings on the surface 0.29 eV (31%) too low and the 3 recombinations 0.28 eV (22%) too high. In rev-vdW-DF2, 29 differences between them of over 0.2 eV (0.87 on average) were 58% off, and 86% had the right sign. So rev-vdW-DF2 missed our pass mark (0.2 eV and 25%, with differences under 50% off and 85% right in sign). RPBE met it. Trends between faces are barely tested. No measured case had a halogen, a precursor or a large ligand, or was on Mo or a silicide.", "In all 26 whole reactions that were checked against tabulated enthalpies (of metal halides, carbonyls and RuO₄), all four methods put the way from the gaseous precursor to the film too far uphill, by a mean 1.6 to 1.9 eV a molecule (47% to 57% of the mean size). Their spread doesn't show this error, and how it's shared among the steps is unknown.", "A random 162 steps were searched again on PET-MAD alone, about three times as hard and from another seed. In rev-vdW-DF2 its top was over 0.1 eV lower (about 14% of a typical barrier) in 24, and that much higher in 11. Only 10 of the lower ones were converged saddles that lead to the products, and those were at most 0.5 eV lower.", "As a test of the program alone, VASP made r²SCAN+rVV10 single points on the same structures for 1099 steps of smaller fragments without spin. Its barriers differed from our DFT code's by a mean 0.004 eV (0.6% of their mean size), and by at most 0.03."], "outcome": "On the lowest proposed path DFT couldn't converge this step's saddle, so the barrier is only an estimate, which may be too high or too low. The top is no stationary point: DFT relaxed it with its reacting coordinates held where PET-MAD's path was highest, and with springs on any other bond within the adsorbate that was about to part. ", "reaction_energy_eV": {"rev-vdW-DF2": 0.2, "r²SCAN+rVV10": 0.27, "optB88-vdW": 0.15, "RPBE": -0.11, "range": "0.38 eV, 208% of their mean size (0.12 eV without RPBE)", "signs": "differ, but only by RPBE's"}, "in_rev-vdW-DF2": {"apart": {"Ni(tmeda)Cl2*": "Ni to 4 Al; N to 1 Al; Cl to 1 Al (×2)", "Al(CH3)2Cl*": "Al to 2 Al; C to 1 Al; Cl to 1 Al", "Al(CH3)2Cl2*": "Cl to 1 Al (×2)", "Ni(tmeda)Cl*": "Ni to 4 Al and 1 Ni; N to 1 Al; Cl to 1 Al"}, "at_the_top": {"bonds_to_the_slab_Å": {"Ni1–Al(s)": [2.38, 2.39, 2.54, 2.61], "Ni1–Ni(s)": [2.75], "N17–Al(s)": [2.27], "Cl26–Al(s)": [2.28], "Cl27–Al(s)": [2.34, 2.65], "Al28–Al(s)": [2.59, 2.78, 3.02, 3.05], "C29–Al(s)": [2.2], "C33–Al(s)": [2.18]}, "own_bonds_Å": {"Ni1–N6": 2.1, "C2–N6": 1.49, "N6–C7": 1.49, "N6–C11": 1.48, "C11–C14": 1.52, "C14–N17": 1.5, "N17–C18": 1.48, "N17–C22": 1.48, "Ni1–Cl26": 2.5, "Al28–C29": 2.15, "Al28–C33": 2.24, "Al28–Cl37": 2.21}, "bader_charge_e": -3.83, "bader_charges_e": {"Ni1": -0.8, "C2": 0.28, "N6": -0.93, "C7": 0.28, "C11": 0.29, "C14": 0.27, "N17": -1.08, "C18": 0.25, "C22": 0.28, "Cl26": -0.79, "Cl27": -0.85, "Al28": 1.2, "C29": -0.92, "C33": -0.9, "Cl37": -0.83}, "work_function_eV": {"clean": 4.24, "with_it": 3.4}, "d_band_centre_of_the_bonded_atoms_when_clean_eV": -1.97, "largest_move_of_a_slab_atom_Å": 0.23, "wavenumbers_cm-1": "45i 56 63 68 74 81 82 98 112 115 117 126 133 134 140 148 158 161 164 192 198 209 212 217 222 236 247 263 275 286 296 302 312 315 341 351 362 392 409 439 451 468 497 512 528 537 629 669 784 808 846 960 970 993 1004 1051 1064 1077 1093 1118 1130 1168 1173 1201 1213 1219 1223 1264 1300 1337 1364 1365 1371 1375 1384 1394 1395 1405 1413 1421 1422 1424 1427 1438 1440 1443 1447 1454 1461 2856 2859 2864 2882 2891 2894 2896 2901 2906 2908 2924 2936 2954 2977 2989 2993 2996 2998 3019 3055 3059 3072"}}, "notes": ["Whatever has over nine atoms other than H is in a wider cell than the rest. Each energy is taken against its own cell's clean slab."], "run_times": ["a search for a fragment's poses with the learned potential PET-MAD (153 atoms): 1,703 s on 16 vCPUs (AMD EPYC).", "a search for a step's saddles with the learned potential PET-MAD, 2 runs (163 atoms): 5,730 to 6,888 s each on 16 vCPUs (AMD EPYC, Intel Xeon).", "rev-vdW-DF2 search for a saddle and its ends in our DFT code, with the learned potential PET-MAD choosing the steps, 2 runs (163 atoms): 4,301 to 5,836 s each on 16 vCPUs (AMD EPYC).", "rev-vdW-DF2 relaxation of a slab in our DFT code (126 atoms): 69 s on 16 vCPUs (Intel Xeon).", "rev-vdW-DF2 single point on a slab in our DFT code, with a search for lower electronic states, 3 runs (126 to 163 atoms): 56 to 1,028 s each on 16 vCPUs (AMD EPYC, Intel Xeon).", "r²SCAN+rVV10 single point on a slab in our DFT code, with a search for lower electronic states, 2 runs (126 to 163 atoms): 351 to 454 s each on 16 vCPUs (AMD EPYC).", "optB88-vdW single point on a slab in our DFT code, with a search for lower electronic states, 2 runs (126 to 163 atoms): 93 to 435 s each on 16 vCPUs (AMD EPYC, Intel Xeon).", "RPBE single point on a slab in our DFT code, with a search for lower electronic states, 2 runs (126 to 163 atoms): 74 to 76 s each on 16 vCPUs (AMD EPYC).", "searches for saddles and their ends with a learned potential, and not DFT (163 atoms): 33 s on one shared H100.", "rev-vdW-DF2 force constants of an adsorbate by finite differences in our DFT code, 7 runs (163 atoms): 847 to 1,550 s each on 16 vCPUs (AMD EPYC, Intel Xeon)."]}